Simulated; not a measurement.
{"formula": "ErMoO4F", "space_group": "P2_1/c", "property": "point defect", "of": {"defect": "F vacancy"}, "method": {"name": "DD-RSH-CAM supercell at one k-point, with the atoms held where r²SCAN left them after a search in PBEsol, and corrected for its size", "program": "VASP 6.6.1, with our DFT code for the band gap and the permittivities, and pydefect 0.10.1 for the correction", "known_error": "Seven anion vacancies' levels were 0.2 eV from measured ones on average."}, "notes": ["Charges from +1 to −1 were calculated, in a supercell of 84 atoms whose images lie 9.8 Å apart. There, at one mean-value k-point, away from Γ, VASP relaxed five defect structures with PBEsol, and then, with r²SCAN, the best at each charge that the defect held. A relaxation stops, often at its first step in the second functional, once it is predicted to gain under 4 meV more in the first or 8 meV in the second, and that gain is counted. One that runs out of steps may have up to 50 meV left. The size correction (after Kumagai and Oba) uses a static permittivity of 8.9 to 11.6 by axis.", "The remaining notes are on the crystal's structure and ground state.", "Er is calculated as trivalent, with its 4f electrons held in the core, so their moment and levels are left out. Its PAW file is pslibrary's, regenerated with an added f projector that was set by agreement with VASP.", "The gap in r²SCAN is usually too narrow, but the 4f levels that are left out, above all Pr's and Tb's, can really lie inside a wide gap, and make the real one narrower still."], "caution": "Some of these results are doubtful; see the notes after them.", "values": {"host_band_gap_eV": 6.98, "stable_charges": [1, 0], "further_charges_may_be_stable": true, "transition_levels": [{"charges": "+1/0", "above_valence_band_eV": 5.62, "below_conduction_band_eV": 1.35}]}, "structure": {"cell": {"a": 5.161, "b": 12.183, "c": 6.587, "beta": 113.22}, "sites": [["Er", "4e", 0.1388, 0.0506, 0.3006], ["Mo", "4e", 0.4221, 0.1437, 0.871], ["O", "4e", 0.1905, 0.0651, 0.9625], ["O", "4e", 0.2602, 0.6536, 0.4039], ["O", "4e", 0.3081, 0.2219, 0.2945], ["O", "4e", 0.4976, 0.069, 0.6628], ["F", "4e", 0.0427, 0.5984, 0.9623]], "relaxed_in": "r²SCAN", "starting_structure": "a calculated one from the Materials Project"}, "ground_state": {"method": "r²SCAN", "program": "our DFT code", "energy_above_hull_meV_per_atom": 0, "magnetic_order_without_4f_moments": "none"}, "notes_on_the_results": {"notes": ["VASP then ran DD-RSH-CAM on three of the defect's structures and on the perfect cell, with the atoms held. Those are the states that were stable in r²SCAN or might become so, and the hybrid hasn't tested any other charge. The valence-band top is the perfect cell's highest level, moved by r²SCAN's step from its k-point to the true top, and the gap of 7.0 eV is DD-RSH-CAM's by our DFT code. The 4f electrons of Er are held in the core, so any band edge, level or trapping that they would bring is left out. DD-RSH-CAM's share of exact exchange falls from 100% at short range to 28% at long range, which is the inverse of the crystal's electronic permittivity, and is half way between at 0.3 Å. Where a band edge is made of d levels whose shell isn't full, DD-RSH-CAM's gap can be far too wide: by 1 to 3 eV in the monoxides from MnO to NiO (Liu et al., 2020, J. Phys.: Condens. Matter 32, 015502). In our tests it is 0.7 eV too wide in TiO₂, whose shell is empty, and in LiCoO₂, whose cobalt has no moment, it is 6.5 eV where HSE06 gives 4.2.", "As the Fermi level rises through the gap, the defect's charge goes from +1 to 0. (+1/0) lies 5.62 eV above the valence-band top and 1.35 eV below the conduction-band bottom. No negative state was found to be stable in the gap (but no starting structure put a second electron into the first one's distortion).", "Counting from the valence-band top, the study from r²SCAN's energies, in HSE06's gap of 5.2 eV, has (+1/0) at 4.05 eV. That puts (+1/0) 1.19 eV below HSE06's conduction-band bottom. That study's energy at a charge of 0 isn't plain r²SCAN's, whose self-interaction tends to spread a carrier. The trapped electron's energy is taken from its orbital, as calculated in the same structure without that carrier.", "At a charge of +1, its 2 nearest Er (at first 2.19 to 2.26 Å away) move about 0.2 Å outwards, its nearest F (at first 2.52 Å away) moves about 0.75 Å inwards, its nearest Mo (at first 2.59 Å away) moves about 0.1 Å outwards, and its 2 nearest O (at first 2.60 Å away) move about 0.1 Å inwards. At a charge of 0, with one unpaired electron and 85% of the atoms' spin on one Mo, its 2 nearest Er (at first 2.19 to 2.26 Å away) move about 0.15 Å outwards, its nearest F (at first 2.52 Å away) moves about 0.6 Å inwards, its nearest Mo (at first 2.59 Å away) moves about 0.1 Å outwards, and its 2 nearest O (at first 2.60 Å away) move about 0.1 Å inwards.", "At a charge of 0, DD-RSH-CAM leaves a force of 0.8 eV/Å, net of any in the perfect cell, on an atom, so that state might gain up to some tenths of an eV by relaxing. With self-interaction taken out, the study in r²SCAN traps an electron 1.19 eV from the conduction-band bottom, at a charge of 0. Methods can differ by half an eV or more on such a carrier, even on one structure."]}, "run_times": {"this_property": ["Our DFT code, r²SCAN DFPT permittivity and Born charges with their ground state (28 atoms, 24 k-points): 2.5 min on 16 vCPUs (AMD EPYC).", "Our DFT code, RPA@r²SCAN dielectric matrix at one q-point with its ground state (28 atoms, 3 k-points, 1,588 empty bands, 150 eV screening cutoff): 72 s on 16 vCPUs (Intel Xeon).", "Our DFT code, DD-RSH-CAM single point (28 atoms, 18 k-points): 2.6 min on 16 vCPUs (Intel Xeon).", "Our DFT code, DD-RSH-CAM's screened stand-in single point with band energies (28 atoms, 18 k-points, bands at 3 k-points): 5.0 min on 16 vCPUs (Intel Xeon).", "Our DFT code, r²SCAN single point (28 atoms, 24 k-points): 15 s on 4 vCPUs (AMD EPYC).", "Our DFT code, HSE06 single point with band energies (28 atoms, 18 k-points, bands at 3 k-points): 3.5 min on 16 vCPUs (AMD EPYC).", "Our DFT code, r²SCAN single point with band energies (28 atoms, 48 k-points, bands at 4 k-points): 10 s on 16 vCPUs (AMD EPYC).", "Our DFT code, r²SCAN DFPT Γ-point phonons, permittivity and Born charges with their ground state (28 atoms, 24 k-points): 32 min on 16 vCPUs (Intel Xeon).", "pydefect, finite-size charge corrections, 8 runs: 2 s each on 4 vCPUs, summing to 16 s.", "Its runs, timed or not, include those on the perfect crystal, and the semilocal search for the defect's structures."]}}